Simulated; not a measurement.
{"material": "amorphous SiO₂/largely crystalline HfO₂ with an oxide layer of 75% Ca and 25% W", "family": "dipole layers between amorphous silica and largely crystalline hafnia", "design": {"dopant": "W", "codopant": "Ca", "share": 75}, "added_cations_1e14_per_cm2": {"Ca": 5.44, "W": 1.81}, "method": "Learned potentials made this structure. NEP89 quenched the two films, and PET-MAD relaxed them, and then, with every mass set to 25 u, melted the middle of the stack at 5000 K, held it at 3200 K for 4.5 ps, cooled it to 1400 K in 9 ps and then to 100 K, and relaxed it. r²SCAN at 500 eV (PAW, Γ point, dipole correction) then relaxed it for up to 12 steps, towards 0.12 eV/Å. Atoms tagged 0 stayed where the potentials put them, and those tagged 2 moved as one body. The undoped stacks' and crystalline oxides' values were calculated beforehand in the DFT code, with the same PAW files. A threshold shift is the vacuum step of a blank, which is the same stack with a layer of HfO₂, less this stack's.", "check_against_measurements": "This method missed its check: for six elements, differences between mean shifts were 0.32 V off, where 0.25 was allowed and predicting no change gives 0.44. That supports a large change's direction, and not its size. The other quantities are unchecked. No measured shift was compared for Ca. No measured shift was compared for W.", "limits": "There is no silicon channel, gate metal or fixed charge, and the layer was put at the interface by hand. The potentials have no explicit long-range electrostatics. PET-MAD's energies favour large dipoles more than r²SCAN's do, so it probably exaggerates differences between layers. The slab's free faces can set its gap. The melt's height is fixed by an assumed volume for each oxide, which the added thickness mostly repeats.", "note": "This is one small glass. Its step scatters from glass to glass by 0.6 to 1.2 V, depending on the layer, so only the mean of many is a prediction. A state's shares are as the DFT code divides it among the atoms, and another division would give other shares.", "zero_of_the_shifts": "The blank only adds HfO₂ to HfO₂, which should shift nothing, yet its vacuum step lies 0.26 ± 0.05 V from that of the stack with no layer, for an unknown cause. So the zero of these shifts is unsure by about that much, and those from the blank were mostly more negative than the measured ones.", "threshold_shift_of_all_cells_V": {"mean": -0.67, "standard_error": 0.084, "cells": 128, "mean_from_the_stack_with_no_layer": -0.406}, "r2SCAN": {"vacuum_step_hafnia_less_silica_eV": -1.508, "slab_gap_eV": 3.432, "highest_filled_state_shares": {"O": 0.93, "Si": 0.05, "Hf": 0.0, "Ca": 0.02, "W": 0.0}, "lowest_empty_state_shares": {"O": 0.4, "Si": 0.0, "Hf": 0.07, "Ca": 0.01, "W": 0.52}, "threshold_shift_V": 0.509, "largest_force_left_eV_per_angstrom": 0.083, "dopants": {"Ca": {"effective_coordination_number": 5.25, "oxygen_bond_angstrom": 2.39, "share_of_its_oxygens_on_Si": 0.37, "share_of_its_oxygens_on_Hf": 0.48}, "W": {"effective_coordination_number": 4.41, "oxygen_bond_angstrom": 1.839, "share_of_its_oxygens_on_Si": 0.0, "share_of_its_oxygens_on_Hf": 0.6}}, "Si_O_Si_bridges": 45, "oxygens_on_one_Si": 6, "O_O_bonds": 0}, "structure_from_the_learned_potentials": {"cell_angstrom": [10.5, 10.5, 29.0], "elements": "O O Si Si Si Si O Si O O O Si O O O O O O O O Si Si Si Si O O O O O O O Si O O O O O O Si O Si O O O Si Si Si Si O O Si Si Si O O O Si O O O O O O Si Si Si O O O O O O Hf O O O Hf O Hf O O Hf Hf O Hf O O O O Hf O Hf Hf O O O O O O O O O O O O O O O O Hf O O Hf Hf O Hf O O O O Hf Hf Hf O Hf Hf Hf Hf O O O O O O Hf O O O O Hf Hf O O Hf Ca O O Ca O O Ca O O Ca O Ca O O W W O O Ca O", "tags": "01000011111001110101001001000010001001101101101111101111101100010011000011211122222122212221112211222121211111121222211212121221121122211211212111111111111111111111", "positions_angstrom": [[1.488, 1.186, 6.896], [3.694, 1.508, 9.828], [5.208, 3.607, 6.24], [2.001, 6.512, 8.461], [0.108, 1.765, 7.59], [2.524, 10.424, 6.67], [9.978, 5.738, 11.838], [10.44, 9.321, 11.219], [3.277, 3.61, 11.451], [4.187, 1.358, 12.477], [6.833, 1.49, 11.023], [10.142, 4.735, 7.89], [2.964, 9.984, 8.189], [9.814, 8.666, 9.882], [5.08, 9.908, 10.228], [9.981, 8.372, 12.469], [0.076, 7.246, 5.096], [0.04, 6.68, 14.423], [6.92, 10.474, 6.109], [5.993, 10.049, 12.696], [5.449, 0.636, 6.442], [6.545, 5.991, 6.382], [4.517, 4.62, 11.701], [3.738, 6.014, 6.105], [5.057, 3.62, 7.856], [6.709, 3.68, 9.632], [7.717, 6.801, 5.626], [5.443, 2.107, 5.763], [2.614, 6.814, 5.272], [1.752, 9.341, 5.738], [2.38, 7.046, 9.917], [5.653, 4.68, 8.92], [9.348, 0.839, 7.081], [1.266, 7.563, 7.465], [7.501, 7.199, 9.974], [9.539, 5.99, 7.07], [3.376, 6.123, 7.69], [3.876, 8.148, 11.936], [9.556, 4.424, 10.968], [9.103, 8.836, 6.211], [4.947, 0.455, 13.619], [0.298, 1.645, 9.189], [10.342, 3.314, 7.11], [10.012, 0.399, 11.374], [6.917, 3.093, 11.091], [9.23, 7.217, 6.026], [3.263, 1.976, 11.328], [6.335, 10.467, 11.155], [4.86, 5.326, 10.223], [9.351, 4.559, 9.348], [0.369, 1.674, 10.813], [4.172, 0.146, 9.068], [2.455, 7.869, 11.318], [0.055, 3.185, 11.261], [8.214, 3.826, 11.698], [1.557, 9.214, 11.099], [0.099, 6.889, 12.839], [7.96, 9.428, 8.306], [1.786, 1.426, 11.509], [7.58, 9.519, 10.882], [6.523, 4.466, 5.814], [3.907, 4.44, 5.677], [3.986, 0.092, 5.923], [8.191, 8.576, 9.668], [1.427, 7.761, 5.848], [8.323, 10.082, 6.879], [5.763, 3.604, 12.116], [4.606, 5.656, 12.906], [5.176, 6.732, 5.915], [1.083, 5.178, 8.501], [6.45, 5.825, 8.032], [5.37, 0.556, 8.062], [7.43, 1.508, 19.828], [4.081, 0.114, 18.129], [7.41, 4.115, 22.081], [8.724, 6.329, 16.45], [5.765, 9.355, 18.478], [9.162, 8.015, 19.942], [7.411, 7.896, 23.46], [0.415, 6.649, 21.879], [3.91, 4.121, 22.091], [5.661, 5.232, 22.364], [3.908, 7.899, 23.466], [0.436, 8.396, 18.199], [5.661, 10.488, 22.373], [0.41, 4.12, 22.09], [9.16, 1.35, 23.853], [3.792, 5.408, 18.269], [2.159, 1.355, 23.86], [3.91, 2.651, 23.484], [5.66, 1.352, 23.851], [0.436, 6.933, 19.768], [7.431, 6.641, 19.761], [2.082, 5.495, 20.239], [2.16, 9.047, 23.897], [2.16, 3.8, 23.904], [1.975, 2.842, 20.074], [3.952, 10.087, 14.504], [9.157, 3.795, 23.902], [0.413, 9.374, 22.081], [3.903, 1.402, 21.897], [5.611, 0.206, 20.222], [2.159, 6.605, 23.844], [5.562, 3.459, 16.456], [7.409, 1.397, 21.895], [7.448, 0.205, 18.262], [1.706, 6.994, 12.503], [5.585, 5.457, 20.268], [9.25, 5.532, 20.164], [5.444, 4.188, 18.244], [1.962, 2.545, 15.624], [3.898, 6.65, 21.88], [9.138, 9.436, 18.492], [0.412, 7.897, 23.465], [5.662, 9.043, 23.892], [2.16, 10.493, 22.378], [7.41, 9.37, 22.074], [2.124, 0.299, 20.084], [5.754, 7.982, 19.991], [3.908, 9.374, 22.081], [0.079, 7.334, 16.344], [0.41, 2.65, 23.485], [3.785, 1.45, 19.723], [9.161, 6.6, 23.832], [0.297, 1.66, 19.788], [9.16, 5.231, 22.364], [2.16, 5.237, 22.369], [2.459, 9.061, 17.902], [5.82, 2.655, 19.489], [5.663, 3.797, 23.903], [9.232, 8.916, 16.406], [3.577, 2.821, 18.183], [5.658, 6.603, 23.831], [0.412, 1.402, 21.898], [7.41, 2.648, 23.481], [2.296, 7.982, 19.722], [9.188, 0.208, 20.28], [9.159, 9.04, 23.89], [1.912, 0.141, 16.589], [2.128, 4.243, 18.635], [9.162, 10.487, 22.374], [6.292, 9.141, 16.363], [7.408, 6.644, 21.877], [4.02, 6.852, 19.748], [5.954, 7.457, 11.529], [2.041, 7.95, 16.213], [7.681, 8.111, 14.403], [4.108, 1.536, 16.223], [7.454, 7.984, 18.128], [0.631, 5.79, 17.972], [7.808, 10.471, 15.138], [9.829, 1.355, 15.5], [0.596, 2.96, 17.846], [5.873, 4.296, 14.513], [9.014, 2.694, 19.556], [9.204, 4.453, 18.058], [7.159, 5.219, 18.323], [4.204, 8.063, 18.011], [7.298, 7.535, 16.025], [0.776, 1.557, 16.499], [10.453, 0.565, 18.118], [5.869, 1.391, 14.567], [3.433, 7.923, 14.293], [6.018, 6.355, 15.648]]}, "structure_after_r2SCAN": {"cell_angstrom": [10.5, 10.5, 29.0], "elements": "O O Si Si Si Si O Si O O O Si O O O O O O O O Si Si Si Si O O O O O O O Si O O O O O O Si O Si O O O Si Si Si Si O O Si Si Si O O O Si O O O O O O Si Si Si O O O O O O Hf O O O Hf O Hf O O Hf Hf O Hf O O O O Hf O Hf Hf O O O O O O O O O O O O O O O O Hf O O Hf Hf O Hf O O O O Hf Hf Hf O Hf Hf Hf Hf O O O O O O Hf O O O O Hf Hf O O Hf Ca O O Ca O O Ca O O Ca O Ca O O W W O O Ca O", "tags": "01000011111001110101001001000010001001101101101111101111101100010011000011211122222122212221112211222121211111121222211212121221121122211211212111111111111111111111", "positions_angstrom": [[1.488, 1.186, 6.896], [3.626, 1.527, 9.727], [5.208, 3.607, 6.24], [2.001, 6.512, 8.461], [0.108, 1.765, 7.59], [2.524, 10.424, 6.67], [9.93, 5.743, 11.55], [10.343, 9.263, 11.219], [3.114, 3.599, 11.296], [4.089, 1.368, 12.325], [6.775, 1.486, 11.101], [10.142, 4.735, 7.89], [2.964, 9.984, 8.189], [9.719, 8.586, 9.897], [5.017, 9.92, 10.254], [9.844, 8.316, 12.464], [0.076, 7.246, 5.096], [-0.462, 6.305, 14.16], [6.92, 10.474, 6.109], [5.837, 10.01, 12.7], [5.449, 0.636, 6.442], [6.545, 5.991, 6.382], [4.346, 4.605, 11.582], [3.738, 6.014, 6.105], [5.057, 3.62, 7.856], [6.679, 3.647, 9.618], [7.717, 6.801, 5.626], [5.443, 2.107, 5.763], [2.614, 6.814, 5.272], [1.752, 9.341, 5.738], [2.34, 7.015, 9.941], [5.653, 4.68, 8.92], [9.348, 0.839, 7.081], [1.266, 7.563, 7.465], [7.331, 7.239, 10.01], [9.539, 5.99, 7.07], [3.376, 6.123, 7.69], [3.767, 8.094, 12.008], [9.446, 4.363, 10.884], [9.103, 8.836, 6.211], [4.616, 0.361, 13.485], [0.253, 1.611, 9.18], [10.342, 3.314, 7.11], [9.923, 0.338, 11.353], [6.826, 3.091, 11.094], [9.23, 7.217, 6.026], [3.135, 1.977, 11.196], [6.268, 10.459, 11.177], [4.787, 5.313, 10.157], [9.278, 4.477, 9.27], [0.262, 1.616, 10.796], [4.172, 0.146, 9.068], [2.361, 7.813, 11.363], [-0.104, 3.109, 11.248], [8.102, 3.866, 11.685], [1.456, 9.148, 11.122], [-0.082, 6.789, 12.694], [7.96, 9.428, 8.306], [1.694, 1.383, 11.458], [7.538, 9.559, 10.899], [6.523, 4.466, 5.814], [3.907, 4.44, 5.677], [3.986, 0.092, 5.923], [8.091, 8.572, 9.683], [1.427, 7.761, 5.848], [8.323, 10.082, 6.879], [5.6, 3.596, 12.021], [4.328, 5.568, 12.83], [5.176, 6.732, 5.915], [1.083, 5.178, 8.501], [6.45, 5.825, 8.032], [5.37, 0.556, 8.062], [6.508, 1.092, 19.394], [3.261, -0.199, 17.692], [6.485, 3.648, 21.638], [7.929, 5.927, 16.022], [4.886, 8.968, 18.03], [8.244, 7.595, 19.545], [6.485, 7.429, 23.017], [-0.51, 6.182, 21.435], [2.985, 3.654, 21.647], [4.736, 4.765, 21.921], [2.983, 7.432, 23.022], [-0.451, 8.064, 17.877], [4.735, 10.021, 21.929], [-0.515, 3.653, 21.647], [8.235, 0.883, 23.41], [2.861, 5.058, 17.862], [1.234, 0.888, 23.417], [2.985, 2.184, 23.041], [4.735, 0.885, 23.407], [-0.467, 6.539, 19.374], [6.54, 6.24, 19.33], [1.139, 5.056, 19.826], [1.235, 8.58, 23.454], [1.235, 3.333, 23.46], [1.057, 2.39, 19.651], [3.464, 10.042, 14.21], [8.231, 3.328, 23.459], [-0.512, 8.907, 21.637], [2.977, 0.935, 21.454], [4.726, -0.241, 19.788], [1.234, 6.138, 23.4], [4.592, 3.196, 16.114], [6.484, 0.93, 21.452], [6.558, -0.173, 17.807], [1.548, 6.941, 12.531], [4.658, 5.041, 19.831], [8.352, 5.107, 19.721], [4.517, 3.833, 17.913], [1.08, 2.306, 15.235], [2.973, 6.183, 21.436], [8.237, 9.035, 18.088], [-0.513, 7.43, 23.022], [4.737, 8.576, 23.449], [1.235, 10.026, 21.935], [6.485, 8.903, 21.631], [1.225, -0.175, 19.493], [4.873, 7.568, 19.541], [2.983, 8.908, 21.637], [-0.65, 6.964, 16.023], [-0.515, 2.183, 23.042], [2.899, 1.069, 19.286], [8.236, 6.133, 23.389], [-0.637, 1.248, 19.33], [8.235, 4.764, 21.921], [1.235, 4.77, 21.926], [1.552, 8.831, 17.652], [4.887, 2.231, 19.104], [4.738, 3.33, 23.46], [8.363, 8.489, 15.994], [2.688, 2.476, 17.813], [4.733, 6.136, 23.388], [-0.513, 0.935, 21.454], [6.485, 2.181, 23.038], [1.395, 7.564, 19.377], [8.279, -0.218, 19.835], [8.234, 8.574, 23.447], [1.096, -0.109, 16.227], [1.22, 3.853, 18.23], [8.236, 10.02, 21.93], [5.461, 8.732, 15.883], [6.483, 6.177, 21.433], [3.118, 6.481, 19.326], [5.888, 7.407, 11.721], [1.214, 7.742, 15.938], [6.845, 7.544, 13.903], [3.261, 1.301, 15.836], [6.591, 7.606, 17.707], [-0.232, 5.434, 17.554], [7.17, 10.181, 14.836], [9.043, 1.035, 14.983], [-0.323, 2.596, 17.445], [5.392, 4.024, 14.352], [8.088, 2.278, 19.126], [8.315, 4.069, 17.651], [6.275, 4.813, 17.914], [3.274, 7.762, 17.627], [6.541, 7.162, 15.619], [-0.073, 1.256, 16.058], [9.504, 0.201, 17.629], [5.454, 1.226, 14.551], [3.21, 7.77, 14.369], [5.168, 6.048, 15.481]]}, "run_times": ["melt and quench of 2 cells with the learned potential PET-MAD, 64 runs (164 atoms): 2,000 to 4,723 s each on 4 vCPUs (AMD EPYC, Intel Xeon).", "r²SCAN relaxation, 128 runs (164 atoms): 108 to 701 s each on 16 vCPUs (AMD EPYC, Intel Xeon).", "HSE06 single point, 4 runs (164 atoms): 412 to 460 s each on 16 vCPUs (AMD EPYC)."]}